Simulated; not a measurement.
{"formula": "Ag6CuF12", "space_group": "R-3", "property": "magnetic moments under pressure", "method": {"name": "r²SCAN, from cells of slightly less and more volume with the shape and atoms relaxed, at 0 K", "program": "dft", "known_error": "In our tests of r²SCAN on three strongly magnetic metals, the net moment's fall with pressure was within 12% of the measured one in two of them, but three times too small in YFe₂, and in 29 crystals whose d ln m/d ln V was 1 or more, another meta-GGA found no magnetic order in half, and typically differed by a factor of two in the rest."}, "notes": ["The remaining notes are on the crystal's structure and ground state.", "Without a U, r²SCAN can turn an insulating oxide or halide with moments into a metal.", "r²SCAN can give a metal moments that are too large, or that the real one lacks, and can choose the wrong order."], "caution": "The crystal's structure or ground state is in some doubt; see the notes after the results.", "values": {"log_moment_slope_with_log_volume": 0.0, "hydrostatic_bulk_modulus_GPa": 66.9}, "structure": {"cell": {"a": 10.085, "c": 9.178}, "sites": [["Ag", "18f", 0.051, 0.2531, 0.6572], ["Cu", "3a", 0, 0, 0], ["F", "18f", 0.0188, 0.2382, 0.4072], ["F", "18f", 0.0467, 0.1759, 0.8844]], "relaxed_in": "r²SCAN", "starting_structure": "a calculated one from the Alexandria database"}, "ground_state": {"method": "r²SCAN", "program": "dft", "energy_above_hull_meV_per_atom": 9, "magnetic_order": "ferrimagnetic", "kind_of_order_is_decided_in_this_method": false}, "notes_on_the_results": {"notes": ["With 2% less and more volume (steps of 0.02 in ln V), and the shape and atoms relaxed, in the same magnetic order, the pressure changes by +1.44 and −1.24 GPa, which is a bulk modulus of 66.9 GPa. Each 1% of volume changes a by 0.50% and c by 0.01%.", "The integral of the spin density's size, which is 0.23 μB per atom, changes by +0.03% when squeezed and by +0.05% when stretched, so d ln m/d ln V is 0.00. The net moment doesn't change.", "The remaining notes are on the crystal's structure and ground state.", "The magnetic order is undecided, since the lowest states are too close to rank with confidence.", "The Cu ions lie on a symmetry axis and, by a rough count from the net moment, may have their d level partly filled. Uniform strains that split it led to no clearly lower state, but no run started from a Jahn–Teller distortion that alternates from ion to ion. So r²SCAN could have missed a gap that needs such a distortion, or an order of the orbitals or charges."]}, "run_times": {"this_property": ["r²SCAN relaxation in a fixed cell, 5 runs (19 atoms, 325 k-points, spin-polarised): from 27 s (2 steps) to 84 s (4 steps) on 16 vCPUs, summing to 4.6 min."]}}